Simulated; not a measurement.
{"formula": "Zr2InN", "space_group": "P6_3/mmc", "property": "optical response and colour of a metal", "method": {"name": "r²SCAN", "program": "dft", "known_error": "In our tests on 21 metals, its reflectance near 633 nm missed the measured one by 4 percentage points in the median, but by 19 to 28 in copper, TiN and AuAl₂, and in an earlier test by 38 in VN."}, "notes": ["The spectrum is that of independent particles, without local fields or spin–orbit coupling. The free electrons' damping isn't calculated, but taken as 0.1 eV. The transitions between bands are smeared by 0.1 eV, and their lifetimes, which would smooth peaks and dips, are left out.", "A reflectance is a flat surface's at normal incidence, and the colour is that of its mirror reflection in daylight. They and ε are means over polarisations. The film is free-standing and has that mean ε, and the sunlight is AM1.5G. The sphere is far smaller than the wavelength, and a value for a range is a mean over photon energy.", "The lowest plasmon is taken as the first energy at which ε₁ rises through zero with an ε₂ under 2, or under 5 if that zero is sharp. The strongest peak of energy loss can lie far higher. Over 8 eV ε₁ often grazes zero, so the plasmon can be many eV wide, and another zero could have counted. Its energy hasn't been tested against measurement."], "structure": {"cell": {"a": 3.29, "c": 14.915}, "sites": [["Zr", "4f", "1/3", "2/3", 0.5839], ["In", "2c", "1/3", "2/3", 0.25], ["N", "2a", 0, 0, 0]], "relaxed_in": "r²SCAN", "starting_structure": "a calculated one from the Materials Project"}, "values": {"unscreened_plasma_energy_of_free_electrons_eV": 3.73, "least_unscreened_plasma_energy_over_polarisations_eV": 3.61, "polarisation_of_plasmon_and_onset": "none, as they are those of the mean ε", "lowest_plasmon_eV": 14.53, "interband_onset_eV": null, "reflectance_percent": {"450 nm": 54, "550 nm": 56, "633 nm": 53, "650 nm": 53}, "permittivity_at_633_nm": {"ε1": 5.3, "ε2": 23}, "interband_ε2": {"0.5 eV": 26, "0.75 eV": 29, "1 eV": 28, "1.25 eV": 27, "1.5 eV": 24, "2 eV": 24, "3 eV": 12, "5 eV": 8.3}, "colour_CIELAB": {"L*": 79, "a*": -3, "b*": 2, "C*": 3}, "sunlight_absorbed_by_an_opaque_piece_percent": 45, "daylight_through_a_10_nm_film_percent": 19, "width_of_hyperbolic_range_eV": 0.0, "absorption_of_a_small_sphere_in_water_um2_per_um3": {"400 to 700 nm": 15, "700 to 1350 nm": 4.8}, "mean_interband_ε2_from_800_to_2500_nm": 27}, "ground_state": {"method": "r²SCAN", "program": "dft", "energy_above_hull_meV_per_atom": 0, "magnetic_order": "none"}, "notes_on_the_results": {"notes": ["The free electrons' plasma energy is 3.73 eV (3.8 across c and 3.6 along c). The mean ε₁ first rises through zero at 0.67 eV, but with an ε₂ of 34 that is too damped to count as a plasmon. The lowest zero that is sharp, or has little loss, is the plasmon at 14.53 eV.", "Up to 8 eV, the mean ε₂ of the transitions between bands has local peaks of 29 at 0.7 eV and 10 at 5.2 eV. It is already over 1 at 0.3 eV, the lowest energy that is looked at, so no onset is given. A clear window, in which it stays under 1 just above the plasmon, is looked for only where the plasmon lies under 5 eV.", "At 633 nm, depending on the polarisation, it reflects 54% across c and 50% along c, a contrast of 4 points.", "The absorption of a small sphere of it in water has no strong, clear peak between 0.5 and 5 eV, but rises to 49 μm² per μm³ by 5 eV. The sphere's plasmon needs ε₁ near −3.5 and a small ε₂.", "From 2.18 eV to 3.51 eV, ε₁ is negative for one polarisation and positive for another, and that is the widest of several such stretches. But to count as hyperbolic it has to be larger in size than ε₂ in both, and no such range is 0.05 eV wide. Within that stretch it comes nearest at 2.30 eV, where ε is −3.3 + 25i across c and 2.4 + 19i along c."]}, "run_times": {"this_property": ["r²SCAN single point with independent-particle optics (8 atoms, 507 k-points, 62 empty bands): 17 min on 4 vCPUs (AMD EPYC)."]}}